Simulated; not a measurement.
{"formula": "PdSbO4", "space_group": "Cmmm", "property": "plasma frequency and Fermi velocity", "method": {"name": "r²SCAN", "program": "The DFT code and BoltzTraP2 26.3.1", "known_error": "In our tests on 28 metals, its plasma frequencies missed the measured ones by 13% in the median and were mostly too high, most of all in the magnets Fe and FeSn, at 1.7 and 2.6 times the measured."}, "notes": ["BoltzTraP2 interpolated the bands from 256 irreducible k-points. The sums over the Fermi surface are at 300 K, without spin–orbit coupling. The plasma frequency is Drude's, unscreened. All electrons are taken to have one mean free path λ, which isn't calculated. Correlations that make electrons heavier are left out.", "These are the figures of the magnetic order that is given, and can change much with that order.", "The remaining notes are on the crystal's structure and ground state.", "Without a U, r²SCAN can turn an insulating oxide or halide with moments into a metal.", "r²SCAN can give a metal moments that are too large, or that the real one lacks, and can choose the wrong order."], "values": {"plasma_frequency_eV": 3.17, "rms_fermi_velocity_1e5_m_per_s": 4.88, "resistivity_times_mean_free_path_1e-16_ohm_m2": 24.6, "lowest_plasma_frequency_eV": 1.85, "highest_plasma_frequency_eV": 4.47, "resistivity_times_mean_free_path_along_best_axis_1e-16_ohm_m2": 13.6, "resistivity_times_mean_free_path_along_worst_axis_1e-16_ohm_m2": 64.1}, "structure": {"cell": {"a": 6.501, "b": 6.677, "c": 3.205}, "sites": [["Pd", "2a", 0, 0, 0], ["Sb", "2c", 0.5, 0, 0.5], ["O", "4h", 0.1977, 0, 0.5], ["O", "4i", 0, 0.3104, 0]], "relaxed_in": "r²SCAN", "starting_structure": "a calculated one from the Open Quantum Materials Database"}, "ground_state": {"method": "r²SCAN", "program": "dft", "energy_above_hull_meV_per_atom": 34, "magnetic_order": "antiferromagnetic"}, "notes_on_the_results": {"notes": ["The plasma frequency is 4.47 eV along b, 2.58 along c and 1.85 along a, with a root mean square of 3.17. On their own k-mesh, these sums have 0.19 states per eV and atom at the Fermi level.", "The resistivity times λ is 13.6 × 10⁻¹⁶ Ω m² along b, 30.6 along c and 64.1 along a, with a harmonic mean of 24.6.", "The remaining notes are on the crystal's structure and ground state.", "The crystal lies 34 meV per atom above another structure of this formula, one from OQMD in space group I4_1md."]}, "run_times": {"this_property": ["r²SCAN single point with band energies, 3 runs (12 atoms, 648 k-points, spin-polarised): from 11 s (bands at 99 k-points) to 14 s (bands at 320 k-points) on 16 vCPUs (AMD EPYC), summing to 37 s.", "BoltzTraP2, band interpolation and Boltzmann transport, 2 runs (12 atoms, 6 bands): 4 s (256 irreducible k-points) and 5 s (99 irreducible k-points) on 4 vCPUs (Intel Xeon).", "Together these used 10 vCPU-minutes."]}}